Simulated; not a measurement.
{"formula": "MoIr2Al8", "space_group": "Immm", "property": "Mössbauer parameters", "of": {"nucleus": "193Ir"}, "method": {"name": "r²SCAN", "program": "dft", "known_error": "These runs use the DFT code's usual PAW data, as the ground state did."}, "notes": ["The hyperfine field rests on the calculated magnetic order, leaves out its orbital and dipolar parts, which can be as large, and isn't given as a value. It has hardly been tested at this nucleus, and may be several times off.", "Spin–orbit coupling is left out, which can move the gradients at and beside Ir. In our tests it moved some heavy elements' by next to nothing, and Bi's in Bi₂Se₃ by over half.", "The gradients are those of the magnetic state, whose order, uneven filling of the orbitals or slight distortion can give a site a gradient or an asymmetry that the structure's symmetry forbids.", "Where the asymmetry is near 1, the signs and Vzz's axis say little.", "The remaining notes are on the crystal's structure and ground state.", "r²SCAN can give a metal moments that are too large, or that the real one lacks, and can choose the wrong order."], "caution": "The crystal's structure or ground state is in some doubt; see the notes after the results.", "structure": {"cell": {"a": 4.043, "b": 7.453, "c": 11.008}, "sites": [["Mo", "2a", 0, 0, 0], ["Ir", "4i", 0, 0, 0.2987], ["Al", "4h", 0, 0.1876, 0.5], ["Al", "4j", 0.5, 0, 0.1501], ["Al", "8l", 0, 0.2801, 0.1598]], "relaxed_in": "r²SCAN", "starting_structure": "a calculated one from the Alexandria database"}, "values": {"sites": {"Ir": {"isomer_shift_mm_per_s": 0.39, "quadrupole_splitting_mm_per_s": 2.73, "Vzz_1e21_V_per_m2": 15.3, "asymmetry": 0.99, "contact_hyperfine_field_T": null}}}, "ground_state": {"method": "r²SCAN", "program": "dft", "energy_above_hull_meV_per_atom": 12, "magnetic_order": "ferromagnetic", "kind_of_order_is_decided_in_this_method": false}, "notes_on_the_results": {"notes": ["The parameters are for atoms at rest. Velocities are for the γ ray of 73 keV. The splitting has the sign of eQVzz, for the ground level's tabulated quadrupole moment Q of +751 mb (Stone, IAEA, INDC(NDS)-0833, 2021).", "At Ir the asymmetry is so near 1 that the quadrupole splitting and Vzz have no sign.", "At Ir the calculation gives a contact hyperfine field of +0.1 T, counted as positive along the crystal's net spin moment.", "By Löwdin's projections in the DFT code, Ir's d orbitals hold 8.18 electrons, and dxy + dx²−y² − (dxz + dyz)/2 − dz² is +0.07, with z along the axis of Vzz. These counts move charge from anions to cations, so they compare only between sites with like neighbours, and to about 0.03 electron. A positive imbalance makes Vzz more positive, but uneven p orbitals, which aren't counted, often outweigh it.", "The isomer shift is against Ir metal, from the density at the nucleus by a straight line that is fitted to the measured shifts of 7 sites. So few sites make the known error itself unsure, and five of them are complex ions, which we calculated in salts of our own choice.", "The remaining notes are on the crystal's structure and ground state.", "The magnetic order is undecided, since the lowest states are too close to rank with confidence."]}, "run_times": {"this_property": ["r²SCAN single point with electric field gradients (11 atoms, 1,152 k-points, spin-polarised): 3.9 min on 4 vCPUs (Intel Xeon).", "r²SCAN single point with electric field gradients on a coarser k-mesh as a check (11 atoms, 540 k-points, spin-polarised): 1.8 min on 4 vCPUs (Intel Xeon).", "r²SCAN single point (11 atoms, 576 k-points, spin-polarised): 24 s on 16 vCPUs (AMD EPYC).", "Together these used 29 vCPU-minutes."]}}